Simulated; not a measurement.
{"formula": "TlCuZrTeS2", "space_group": "Cmcm", "property": "optical response and colour of a metal", "method": {"name": "r²SCAN+rVV10", "program": "dft", "known_error": "In our tests on 21 metals, its reflectance near 633 nm missed the measured one by 4 percentage points in the median, but by 19 to 28 in copper, TiN and AuAl₂, and in an earlier test by 38 in VN."}, "notes": ["The spectrum is that of independent particles, without local fields or spin–orbit coupling. The free electrons' damping isn't calculated, but taken as 0.1 eV. The transitions between bands are smeared by 0.1 eV, and their lifetimes, which would smooth peaks and dips, are left out.", "A reflectance is a flat surface's at normal incidence, and the colour is that of its mirror reflection in daylight. They and ε are means over polarisations. The film is free-standing and has that mean ε, and the sunlight is AM1.5G. The sphere is far smaller than the wavelength, and a value for a range is a mean over photon energy.", "The remaining notes are on the crystal's structure and ground state.", "r²SCAN+rVV10 puts Cu's and Ag's filled d levels too high, so such a compound's gap is typically 0.6 to 1.1 eV too narrow, and can close."], "caution": "Some of these results are doubtful; see the notes after them.", "structure": {"cell": {"a": 3.801, "b": 15.16, "c": 10.348}, "sites": [["Tl", "4c", 0, 0.2197, 0.25], ["Cu", "4c", 0, 0.5266, 0.25], ["Zr", "4a", 0, 0, 0], ["Te", "4c", 0, 0.9098, 0.25], ["S", "8f", 0, 0.3924, 0.5651]], "relaxed_in": "r²SCAN+rVV10", "starting_structure": "a calculated one from the Open Quantum Materials Database"}, "values": {"unscreened_plasma_energy_of_free_electrons_eV": null, "polarisation_of_plasmon_and_onset": "none, as they are those of the mean ε", "lowest_plasmon_eV": null, "interband_onset_eV": null, "reflectance_percent": {"450 nm": 36, "550 nm": 38, "633 nm": 39, "650 nm": 39}, "permittivity_at_633_nm": {"ε1": 12, "ε2": 8.6}, "interband_ε2": {"0.5 eV": 0.95, "0.75 eV": 0.66, "1 eV": 1.6, "1.25 eV": 2.0, "1.5 eV": 2.9, "2 eV": 8.6, "3 eV": 7.1, "5 eV": 8.1}, "colour_CIELAB": {"L*": 68, "a*": -2, "b*": 3, "C*": 3}, "sunlight_absorbed_by_an_opaque_piece_percent": 65, "daylight_through_a_10_nm_film_percent": 38, "width_of_hyperbolic_range_eV": 0.0, "absorption_of_a_small_sphere_in_water_um2_per_um3": {"400 to 700 nm": 11, "700 to 1350 nm": 1.2}, "mean_interband_ε2_from_800_to_2500_nm": 1.6}, "ground_state": {"method": "r²SCAN+rVV10", "program": "dft", "energy_above_hull_meV_per_atom": 48, "magnetic_order": "none"}, "notes_on_the_results": {"notes": ["In this method it is a semimetal, whose few free carriers depend on how the Fermi level is smeared. Their plasma energy comes out about 0.8 eV (1.1 along a, 0.3 along b and 0.9 along c), which is too rough to count as a value, and the plasmon gets none either.", "Up to 8 eV, the mean ε₂ of the transitions between bands has local peaks of 13 at 2.5 eV and 10 at 4.5 eV. It is already over 1 at 0.3 eV, the lowest energy that is looked at, so no onset is given. But it falls under 1 higher up. Counting only energies below 5 eV, it stays there longest from 0.49 eV, and that stretch ends at 0.89 eV.", "At 633 nm, by axis, ε is 15 + 5.2i along a, 14 + 3.2i along b and 7.7 + 17i along c. Depending on the polarisation, it reflects 36% along a, 34% along b and 46% along c, a contrast of 12 points.", "Between 0.5 and 5 eV, a small sphere of it in water absorbs with its most prominent peak at 3.20 eV, where its cross-section for each volume is 21 μm² per μm³ and ε is 0.69 + 6.0i for the polarisation that absorbs most. By 5 eV that cross-section has risen further, to 42. The sphere's plasmon needs ε₁ near −3.5 and a small ε₂.", "From 5.72 eV to 6.45 eV, ε₁ is negative for one polarisation and positive for another, and that is the widest of several such stretches. But to count as hyperbolic it has to be larger in size than ε₂ in both, and no such range is 0.05 eV wide. Within that stretch it comes nearest at 5.96 eV, where ε is −1.6 + 7.8i along a, 1.1 + 10i along b and 2.2 + 6.5i along c."]}, "run_times": {"this_property": ["r²SCAN+rVV10 single point with independent-particle optics (12 atoms, 240 k-points, 120-point k-mesh for the optics, 166 bands, k·p interpolation between the k-points): 49 s on 16 vCPUs (Intel Xeon)."]}}